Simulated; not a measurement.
{"formula": "LiMnAlH6", "space_group": "P2_1/c", "property": "magnetic ground state among collinear orders", "method": {"name": "r²SCAN", "program": "dft", "known_error": "On insulators without a U in our tests, it told rightly whether a magnet has a net moment or is an antiferromagnet in 124 of 135, missed measured ordered moments by 0.4 μB on average, and gave an order to 9 of 22 that really have none. Its competing phases and elements may have used any of our builds. Put on one zero, their energies agreed within 0.13 meV per atom in nine of ten, but about one magnetic run in fifty ended in another state."}, "notes": ["The moments are spins alone, and a site's is that within a sphere whose radius is about 0.4 of its atom's shortest bond."], "caution": "Some of these results are doubtful; see the notes after them.", "structure": {"cell": {"a": 4.363, "b": 7.385, "c": 8.888, "beta": 91.27}, "sites": [["Li", "4e", 0.2421, 0.2264, 0.0042], ["Mn", "4e", 0.2269, 0.5904, 0.7498], ["Al", "4e", 0.2662, 0.5737, 0.2425], ["H", "4e", 0.0399, 0.0718, 0.6242], ["H", "4e", 0.0462, 0.0434, 0.1338], ["H", "4e", 0.112, 0.7399, 0.6278], ["H", "4e", 0.3914, 0.7377, 0.8612], ["H", "4e", 0.3923, 0.062, 0.361], ["H", "4e", 0.4974, 0.0564, 0.8694]], "relaxed_in": "r²SCAN", "starting_structure": "a calculated one from the Alexandria database"}, "values": {"magnetic_order": "antiferromagnetic", "kind_of_order_is_decided_in_this_method": false, "net_moment_μB_per_formula_unit": 0.0, "site_moments_μB": {"Mn": [0.76, -0.76]}, "list_of_orders_from_another_structure_or_filling": [{"order": "spins opposed in 2/3 of the Mn–Mn pairs at 4.31 Å, 2/3 at 5.07 Å and none at 6.66 Å", "energy_meV_per_magnetic_atom": -74}, {"order": "spins opposed in 2/3 of the Mn–Mn pairs at 4.31 Å, half at 5.07 Å and half at 6.66 Å", "energy_meV_per_magnetic_atom": -73}, {"order": "spins opposed in 2/3 of the Mn–Mn pairs at 4.31 Å, 1/3 at 5.07 Å and all at 6.66 Å", "energy_meV_per_magnetic_atom": -72}, {"order": "spins opposed in 2/3 of the Mn–Mn pairs at 4.31 Å, 1/3 at 5.07 Å and 2/3 at 6.66 Å", "energy_meV_per_magnetic_atom": -72}, {"order": "parallel spins", "energy_meV_per_magnetic_atom": 0}, {"order": "the ground state's order (spins opposed in none of the Mn–Mn pairs at 4.31 Å, all at 5.07 Å and all at 6.66 Å)", "energy_meV_per_magnetic_atom": 3.1}]}, "ground_state": {"method": "r²SCAN", "program": "dft", "energy_above_hull_meV_per_atom": 31}, "notes_on_the_results": {"notes": ["The lowest orders lie so close that the rougher and the final runs rank them differently, so the kind of order isn't decided.", "By their coarse meshes of k-points, the list's energies can be several meV off.", "The crystal's relaxation began in space group P-31c with 18 atoms in the primitive cell, and didn't keep that symmetry.", "Spins are parallel out to 4.39 Å, and opposed in all of the Mn–Mn pairs at 5.00 Å and in all at 5.03 Å. The spins form alternating (001) layers, 4.4 Å apart.", "This is the lowest state found from 13 collinear starts. The list's distances and energies, per Mn, are from rougher runs with fewer k-points, on the structure to which parallel spins first relaxed. With the two compared states relaxed and with the full k-points, this state lies 1.7 meV per Mn below parallel spins. The order that is lowest in the list ends 4.6 meV per Mn above this one. The list leaves out further states, from +1.4 up. In the list, the states at 0 and +3.1 are metals.", "Parallel spins gain 135 meV per Mn by a distortion that changes the crystal's symmetry, to which an opposed order led, and the comparison allows for that.", "The list is from before parallel spins gained 135 meV per Mn, so its differences hold much of that gain, and aren't couplings of the spins.", "Without a U, the gap in r²SCAN of a compound with moments on an open d shell can be several times too narrow."]}}